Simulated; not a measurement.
{"formula": "PrRu4P12", "space_group": "Im-3", "property": "the elastic constants, and the bulk, shear and Young's moduli", "method": {"name": "small strains, starting from the crystal as relaxed in r²SCAN", "program": "VASP 6.6.1", "run_in": "r²SCAN", "as_run": ["VASP strained the relaxed crystal, in r²SCAN."], "in_general": "The cell is strained slightly along each independent direction, its atoms are relaxed, and the elastic constants are read from the stresses, in the ground state's own method and magnetic order. The moduli are Hill's means for a dense polycrystal at 0 K. They say how a perfect crystal gives at first, and nothing of when it yields or breaks. Our DFT code, VASP or ABINIT gives the forces and stresses, and our own scripts fit the constants to them. Outside our DFT code they also relax the atoms, and they correct VASP's stress for its cutoff.", "caveats": ["Our PAW files hold the 4f electrons of Pr in the core, as those of a trivalent ion, so its 4f moments and levels are left out unless a method treats that shell by name."]}, "notes": ["VASP strained the relaxed crystal, in r²SCAN."], "structure": {"cell": {"a": 8.076}, "sites": [["Pr", "2a", 0, 0, 0], ["Ru", "8c", 0.25, 0.25, 0.25], ["P", "24g", 0, 0.1434, 0.3581]], "relaxed_in": "r²SCAN", "starting_structure": "a calculated one from the Materials Project"}, "values": {"bulk_modulus_in_GPa": 174, "shear_modulus_in_GPa": 111, "Young's_modulus_in_GPa": 275}, "notes_on_the_results": {"notes": ["Elastic constants in GPa (atoms relaxed under strains of about 2%): C₁₁ = 319, C₁₂ = 102, C₄₄ = 113.", "A polycrystal, by Hill's mean: bulk modulus 174 GPa, shear modulus 111 GPa, Young's modulus 275 GPa, Poisson's ratio 0.24."]}, "run_times": {"this_calculation": ["The learned potential PET-OMat, finite-difference Hessian to precondition DFT's relaxation, 2 runs (17 atoms): 15 s each on 4 vCPUs (AMD EPYC).", "VASP, r²SCAN relaxation in a fixed cell for the elastic constants, 2 runs (17 atoms, 9×9×9 k-mesh): 25 min (3 steps) and 33 min (4 steps) on 32 vCPUs (Intel Xeon).", "Together these used 31 vCPU-hours."]}}